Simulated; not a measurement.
{"formula": "Ga2VBr2Cl6", "space_group": "P-3", "property": "effective masses", "method": {"name": "r²SCAN+U+rVV10 without spin–orbit coupling or phonons, as the bare bands' conductivity masses, averaged over each edge's carriers at 300 K", "program": "The DFT code and BoltzTraP2 26.3.1"}, "notes": ["A carrier's mass is the harmonic mean over directions.", "The distance to the next band is the least at one k-point, among the states within 0.1 eV of the edge.", "The masses are averaged over magnetic domains.", "The moments are held in their order, which a real crystal may have lost at 300 K. Another order, even of nearly the same energy, can halve or double a heavy mass.", "Values are capped at 50 mₑ. A heavier mass is only rough, and the interpolation's noise can make it far too light.", "These masses can depend strongly on the U, and with the same U two codes differed by a quarter in one of our tests. Real carriers in such a crystal may hop as small polarons, which are left out.", "The remaining notes are on the crystal's structure and ground state.", "In our tests on five chlorides and bromides, the gap in r²SCAN with a U was up to 1.5 eV too narrow.", "r²SCAN+U+rVV10 can choose the wrong magnetic order, or give one to a crystal that really has none."], "caution": "Some of these results are doubtful; see the notes after them.", "values": {"electron_mass_mₑ": 12, "electron_masses_by_direction_mₑ": {"in the ab plane": 10, "along c": 21}, "electron_density_of_states_mass_mₑ": 10, "effective_density_of_conduction_states_at_300_K_per_cm3": 8.3e+20, "distance_to_the_next_conduction_band_of_its_spin_eV": 0.0, "hole_mass_mₑ": "over 50", "hole_masses_by_direction_mₑ": {"in the ab plane": "over 50", "along c": "over 50"}, "hole_density_of_states_mass_mₑ": 18, "effective_density_of_valence_states_at_300_K_per_cm3": 1.9e+21, "distance_to_the_next_valence_band_of_its_spin_eV": 0.06}, "structure": {"cell": {"a": 6.122, "c": 10.609}, "sites": [["Ga", "2d", "1/3", "2/3", 0.2138], ["V", "1a", 0, 0, 0], ["Br", "2d", "1/3", "2/3", 0.4258], ["Cl", "6g", -0.0066, 0.3275, 0.138]], "relaxed_in": "r²SCAN+U+rVV10 (U = 1 eV on V)", "starting_structure": "a calculated one from the Alexandria database"}, "ground_state": {"method": "r²SCAN+U+rVV10", "program": "dft", "energy_above_hull_meV_per_atom": 41, "magnetic_order": "antiferromagnetic"}, "notes_on_the_results": {"notes": ["Holes: 91 mₑ in the ab plane and 560 along c, with a harmonic mean of 130. Their density-of-states mass, with all bands and valleys, is 17.7 mₑ. At the edge's own wavevector, the next band of its spin lies 0.15 eV lower. Among the states within 0.1 eV of the edge, that vertical distance falls to about 0.06 eV.", "The magnetic cell is twice as large as the crystal's primitive cell. That folds the bands, so the next band can be the same one, brought from another wavevector."], "on_the_method": {"known_error": "We have no test on magnets or on bands as narrow as its electrons' and holes', whose masses depend strongly on the functional and the U, and whose real carriers often hop as small polarons."}}, "run_times": {"this_property": ["r²SCAN+U+rVV10 single point with band energies, 5 runs (22 atoms, 72 k-points, spin-polarised): from 45 s (bands at 37 k-points) to 3.5 min (bands at 320 k-points) on 16 vCPUs (Intel Xeon), summing to 9.9 min.", "BoltzTraP2, band interpolation and Boltzmann transport (22 atoms, 16 bands, 558 irreducible k-points): 5 s on 4 vCPUs (Intel Xeon).", "Together these used 2.6 vCPU-hours."]}}